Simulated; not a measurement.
{"formula": "CrF5", "space_group": "Pnma", "property": "altermagnetism and spin splitting", "method": {"name": "r²SCAN+U+rVV10 (U = 1 eV on Cr)", "program": "dft", "known_error": "Its classing of a given order agreed with a second analysis for all 137 antiferromagnets in our tests, so it is as sure as the calculated order and structure."}, "notes": ["These values belong to the calculated collinear order, which may well not be the real one, and another order would have others.", "The remaining notes are on the crystal's structure and ground state.", "In our tests on five chlorides and bromides, the gap in r²SCAN with a U was up to 1.5 eV too narrow. We have tested no fluoride, whose gap may be several eV too narrow.", "r²SCAN+U+rVV10 can choose the wrong magnetic order, or give one to a crystal that really has none."], "caution": "Some of these results are doubtful; see the notes after them.", "structure": {"cell": {"a": 5.31, "b": 7.984, "c": 7.598}, "sites": [["Cr", "4c", 0.2636, 0.25, 0.077], ["F", "4c", 0.0854, 0.25, 0.3012], ["F", "4c", 0.4272, 0.25, 0.8843], ["F", "4c", 0.4816, 0.25, 0.53], ["F", "8d", 0.2242, 0.5401, 0.614]], "relaxed_in": "r²SCAN+U+rVV10 (U = 1 eV on Cr)", "starting_structure": "a guess, made by putting other elements into another crystal's structure, and relaxing or resizing it with learned potentials"}, "values": {"is_altermagnet": false, "largest_spin_moment_within_a_sphere_μB": 0.83, "best_other_order_less_best_altermagnet_meV_per_magnetic_atom": -0.2}, "ground_state": {"method": "r²SCAN+U+rVV10", "program": "dft", "energy_above_hull_meV_per_atom": 15, "magnetic_order": "antiferromagnetic", "kind_of_order_is_decided_in_this_method": false}, "notes_on_the_results": {"notes": ["In the calculated order, spins are opposed in all of the Cr–Cr pairs at 3.74 Å and in all at 4.86 Å. The real crystal's pattern can be another.", "It isn't an altermagnet, since an inversion takes one spin's atoms to the other's, which makes the two spins' bands the same at every k-point. Of the orders that were searched, the best altermagnet lies within 0.5 meV per Cr of it, which is too close to rank. That compares the best order of each sort on the structure and k-points of the search's rougher runs, and so leaves out what each gains by relaxing.", "The remaining notes are on the crystal's structure and ground state.", "The crystal lies 15 meV per atom above another structure of this formula, one from the Materials Project in space group Pbcm.", "The magnetic order is undecided, since the lowest states are too close to rank with confidence.", "The gap depends on the order: in r²SCAN+U+rVV10 and on the same k-points, another state, with a net moment of 0.5 μB per formula unit, has a gap that is 0.07 eV narrower."]}}